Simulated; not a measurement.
{"formula": "ScMnGe", "space_group": "P-62m", "property": "Bader charges", "method": {"name": "r²SCAN, with Bader's analysis of the density", "program": "our DFT code", "known_error": "In our tests on over 100 crystals, our DFT code's and VASP's mean charges of an element differed by 0.01 e in the median, and by about 0.3 e at most, in perchlorates, where our DFT code's match a calculation with all the electrons."}, "notes": ["Sites are numbered by element in the order of the structure's list, and are given only where an element's atoms differ by 0.05 e or more.", "A range is over the atoms of one site, which the magnetic order or its distortion makes unlike.", "A Bader charge is not an oxidation state: in a salt it's usually smaller, and in an alloy it also counts how the atoms share the space.", "Our own script averages the atoms' charges, and gives any maximum of the density on a bond between two like atoms of a non-metal or metalloid to those atoms.", "Electrons between the atoms, as in an electride, count as an atom's unless the density has a maximum there.", "The remaining notes are on the crystal's structure and ground state.", "r²SCAN can give a metal moments that are too large, or that the real one lacks, and can choose the wrong order.", "r²SCAN's large moments on Mn made several metals' volumes over 5% too large in our tests."], "caution": "The crystal's structure or ground state is in some doubt; see the notes after the results.", "structure": {"cell": {"a": 6.726, "c": 3.965}, "sites": [["Sc", "3f", 0.4185, 0, 0], ["Mn", "3g", 0.7582, 0, 0.5], ["Ge", "1a", 0, 0, 0], ["Ge", "2d", "1/3", "2/3", 0.5]], "relaxed_in": "r²SCAN", "starting_structure": "a calculated one from the Materials Project"}, "values": {"mean_charges_e": {"Sc": 1.52, "Mn": 0.17, "Ge": -1.69}, "charges_of_unlike_sites_e": {"Mn": {"from": 0.15, "to": 0.2}, "Ge1": -1.49, "Ge2": -1.79}, "mean_basin_volumes_Å3": {"Sc": 11.6, "Mn": 15.5, "Ge": 24.7}}, "ground_state": {"method": "r²SCAN", "program": "our DFT code", "energy_above_hull_meV_per_atom": 0, "magnetic_order": "antiferromagnetic"}, "notes_on_the_results": {"notes": ["The remaining notes are on the crystal's structure and ground state.", "In its magnetic order, a distortion strains the crystal by up to 0.4% and shifts atoms by up to 0.03 Å, which is averaged out in the structure that is given."]}, "run_times": {"this_property": ["Our DFT code, r²SCAN single point with Bader charges (18 atoms, 270 k-points, spin-polarised): 74 s on 16 vCPUs (AMD EPYC)."]}}